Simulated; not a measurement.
{"series": "Guests put into the same voids of amorphous MoN, in which only the guest changes", "guest": "Y", "host": "amorphous MoN", "what": "One extra Y atom, put in turn into each cell's roomiest void and the roomiest that lies 4.5 Å or more from that, and the lowest way that was found out of the place in which it comes to rest. That can be the site of a host atom, which it has pushed away. These are single hops, often uphill or with neighbours moving too, and not a path across the film.", "method": "Plane-wave PAW DFT in our DFT code, in neutral cells at the host's own lattice, with a Gaussian smearing of 0.1 eV and no vibrational terms. r²SCAN relaxed the atoms to about 0.025 eV/Å, and ran climbing-image elastic bands to 0.06, at the one k-point (¼, ¼, ¼) and without the program's default test that a top has only one unstable direction. Its energies are single points with a search for lower electronic states, on a shifted 2×2×2 mesh, with a smooth cutoff centred on 510 eV, and are extrapolated to no smearing. PBEsol and RPBE have the same structures, scaled to the host's volume in that functional, with no relaxation or search of their own, so a very low barrier can come out negative. They start from r²SCAN's state, or for a foreign guest from V to Ni afresh, with a moment on it.", "search": "The learned potential PET-MAD-S 1.6 let the guest fall, up to six times, to any lower state that it found within 2 Å or behind a barrier under 0.3 eV. It then pulled it in up to 16 directions until it rested in a well 2 Å or more away, and relaxed up to six of those paths. r²SCAN ran up to four of the lowest. From r²SCAN's start, another learned potential then made bands to up to 32 points around the guest, and r²SCAN ran up to three of the lowest. Where r²SCAN met a lower start, both searches proposed again from there, for up to six rounds in all. r²SCAN's lowest band from the last start that moves the guest 1.8 Å or more is given, with any that ends in a well preferred.", "definitions": "The solution energy is the cell's with the guest, less the host's and that of an atom of the guest's element. Where the host relaxed to a lower state once the guest was taken out, that state is the reference (host_settled_by_eV). The barrier is the path's top over its start, and the top over the element is the sum of those two. Any settling of the glass along the path counts in its top and end. Where the guest's resting place includes the chief moves of a still lower state, which the same cell reached once a guest was taken out in another run, that one is the reference (host_settled_in_another_run_by_eV). An element's reference is its crystal, relaxed in each functional: hexagonal close-packed Y (μB an atom: 0.7 in r²SCAN, though the real metal is no magnet). A rate is (kT/h) exp(−barrier/kT), with that prefactor assumed, for a guest that is already at the start. It ignores the hop back, and so is no rate of diffusion. Neighbours lie within 0.45 Å of the sum of the two covalent radii. Charges and volumes are Bader's, and are null where the program warned of unstable basins at or beside the guest, and for Be, whose charges proved erratic. Moments are Hirshfeld's, and in a host that is otherwise no magnet a small one on the cell alone may be an artefact. atoms_near lists those within 3.6 Å of the guest, by their x, y and z from it in Å. band is at the one k-point, and gives each image's distance of the guest from its start in Å, and its energy in eV. Of the other bands, an unfinished one was usually stopped as too high, so its top is no saddle, and one to no well ends under 0.05 eV below its top. band's_warnings are the program's own codes. estimated_change_at_a_relaxed_volume_eV comes from the pressures and the bulk modulus, and isn't included in any value.", "lab_check": "This missed its check. It rests on three loose measurements of Cu's activation energy, with a mark of 25% on average. The last probably includes the energy of solution, and our mean top over the element is 58% under it. We found no value that we could use for amorphous Ta–N, Ta–Si–N, Ti–Si–N, W–N or a carbide. In 32 scored cases in metallic glasses the same barrier was on average 53% off, and too low in all. So these single hops' barriers and rates shouldn't be taken for those of long-range diffusion. No solution energy was checked.", "known_errors": "Sites differ, so in nitrides and carbides a case's mean solution energy has a standard error of about 0.24 eV (34% of its typical size), and its mean barrier one of 0.23 eV (18%). In other hosts those are 0.16 eV (26%) and 0.18 eV (16%). A missed path leaves a barrier too high, and a missed site leaves a solution energy too high and usually its barrier too low. A settling of the glass that no run exposed counts as binding, and leaves a solution energy too low. The later rounds of the search lowered the first round's top by over 0.1 eV in 161 of 791 voids. In 5% of hops the motion across the top is chiefly the host's, so the barrier of the guest's own step may differ. In 15 cases, a search twice as hard from another seed moved 90 solution energies by a mean of 0.24 eV (31% of their mean size): 22 down and 14 up by over 0.1 eV, and at worst by 2.0. It moved 88 barriers by a mean of 0.29 eV (22% of their mean size): 22 down and 24 up by over 0.1 eV, and at worst by 2.5. It moved those 15 cases' mean barriers by a mean of 0.16 eV (12% of their mean size). Going from the one k-point to the mesh moved 1309 barriers of voids and vacancies by a mean of 0.05 eV (5% of their mean size), and a 3×3×3 mesh then moved 16 voids' barriers by a mean of 0.02 eV (1% of their mean size). VASP's r²SCAN, on the same structures, differed from 23 barriers by a mean of 0.005 eV (0.5% of their mean size). The test of a top's order left 13 voids' barriers unchanged, 12 of them in metallic glasses. Three more, in trial cells of nitrides, gave no comparison, as the repeat found a lower start. No larger cell was tried.", "the_host": {"cells": "3 periodic cells with no surface, chosen from four or five for a low energy and no strong Bragg peak, though so small a cell can be partly ordered or demixed. Learned potentials quenched them from the melt (NEP89, under 1 GPa, at about 400 K/ps; PET-MAD-S 1.6 at about 200 K/ps), with springs to keep hot anions from pairing. The learned PET-MAD-S 1.6 annealed each briefly and kept whichever of 430 or more local disturbances, swaps of unlike atoms among them, lowered it, and r²SCAN relaxed it to about zero stress. Such a glass can still settle further, and a deposited film can be more porous, less pure or crystalline.", "atoms_in_a_cell": {"Mo": 56, "N": 56}, "in_r²SCAN_without_spin": {"density_g_cm3": 7.95, "one_cell's_rough_bulk_modulus_GPa": 240, "states_at_the_Fermi_level_per_eV_and_atom": 0.39, "mean_Bader_charges_e": {"Mo": 1.4, "N": -1.4}}}, "over_the_voids": {"solution_energy_eV": {"count": 6, "mean": {"r²SCAN": -2.6, "PBEsol": -2.76, "RPBE": -1.96}, "r²SCAN's_range": [-4.66, -1.33], "r²SCAN's_standard_error": 0.49, "methods'_agreement_beyond_0.05_eV": {"on_each_member's_sign": {"agree": 6, "disagree": 0}, "on_each_pair's_order": {"agree": 13, "disagree": 2}}}, "barrier_eV": {"count": 6, "mean": {"r²SCAN": 1.9, "PBEsol": 1.92, "RPBE": 1.69}, "r²SCAN's_range": [4.47], "r²SCAN's_standard_error": 0.59, "methods'_agreement_beyond_0.05_eV": {"on_each_member's_sign": {"agree": 6, "disagree": 0}, "on_each_pair's_order": {"agree": 15, "disagree": 0}}}, "top_over_the_element_eV": {"count": 6, "mean": {"r²SCAN": -0.7, "PBEsol": -0.84, "RPBE": -0.27}, "r²SCAN's_range": [-1.71, -0.19], "r²SCAN's_standard_error": 0.23, "methods'_agreement_beyond_0.05_eV": {"on_each_member's_sign": {"agree": 3, "disagree": 2, "too_close_to_tell": 1}, "on_each_pair's_order": {"agree": 15, "disagree": 0}}}}, "voids": [{"cell": 1, "solution_energy_eV": {"r²SCAN": -2.59, "PBEsol": -2.76, "RPBE": -2.02}, "barrier_eV": {"r²SCAN": 1.86, "PBEsol": 1.81, "RPBE": 1.65}, "top_over_the_element_eV": {"r²SCAN": -0.73, "PBEsol": -0.95, "RPBE": -0.37}, "end_over_start_eV": {"r²SCAN": 0.19, "PBEsol": -0.01, "RPBE": 0.22}, "log10_of_the_hop's_rate_per_s": {"100 °C": {"r²SCAN": -12.2, "PBEsol": -11.6, "RPBE": -9.5, "spread": 2.7}, "400 °C": {"r²SCAN": -0.8, "PBEsol": -0.4, "RPBE": 0.8, "spread": 1.6}}, "host_settled_by_eV": {"r²SCAN": 0.1}, "in_r²SCAN": {"start's_distance_from_the_void_Å": 0.4, "at_the_start": {"neighbours": {"Mo": {"count": 11, "shortest_Å": 2.86, "mean_Å": 3.24}, "N": {"count": 8, "shortest_Å": 2.26, "mean_Å": 2.47}}, "charge_e": 1.9, "volume_Å³": 11.7, "moment_μB": 0.0, "atoms_near": "N 0.52 -2.11 -0.64; N -0.68 -1.12 1.85; N 0.65 2.11 0.58; N -2.19 -0.43 -1.02; N 1.48 0.94 -1.82; N -2.07 0.93 1.15; N 2.18 0.04 1.43; N -0.97 1.55 -2.13; Mo 2.50 1.38 -0.14; Mo -2.51 -1.12 0.83; Mo -1.37 -2.28 -1.40; Mo 0.33 2.81 -1.24; Mo -2.57 1.64 -0.82; Mo -1.05 2.57 1.68; Mo 0.85 -0.37 3.14; Mo -0.06 -3.04 1.29; Mo 0.29 0.35 -3.30"}, "host_atoms_displaced_over_1_Å_at_the_start": {}, "rise_in_the_cell's_pressure_on_insertion_GPa": 2.29, "estimated_change_at_a_relaxed_volume_eV": {"solution_energy": -0.07, "barrier": -0.01}, "at_the_top": {"neighbours": {"Mo": {"count": 10, "shortest_Å": 2.79, "mean_Å": 3.28}, "N": {"count": 5, "shortest_Å": 2.2, "mean_Å": 2.35}}, "charge_e": 1.89, "volume_Å³": 12.8, "moment_μB": 0.0, "cell's_moment_μB": 0.4}, "moving_most_across_the_top": "the guest", "at_the_end": {"neighbours": {"Mo": {"count": 11, "shortest_Å": 2.9, "mean_Å": 3.33}, "N": {"count": 6, "shortest_Å": 2.25, "mean_Å": 2.39}}, "charge_e": 1.91, "volume_Å³": 12.3, "moment_μB": 0.0}, "jump_Å": 3.46, "neighbours_left_behind": 13, "other_atoms_that_moved_over_1_Å": ["N 2.1", "N 2.1", "Mo 1.7", "Mo 1.1"], "band": [[0.0, 0.0], [0.2, 0.19], [0.3, 0.83], [0.3, 0.68], [0.2, 0.84], [0.1], [0.1, 0.96], [0.1, 1.29], [0.4, 0.9], [1.3, 1.57], [2.1, 1.81], [3.1, 0.71], [3.5, 0.26]], "other_bands'_tops_eV": ["2.45", "5.56 (unfinished)"], "proposed_paths_that_gave_no_band": 1, "moved_with_spin": false, "rise_in_the_cell's_pressure_from_start_to_top_GPa": 0.18}}, {"cell": 1, "doubts": ["Some of these results are doubtful; see the notes after them."], "solution_energy_eV": {"r²SCAN": -1.33, "PBEsol": -1.48, "RPBE": -0.82}, "end_over_start_eV": {"PBEsol": 0.21, "RPBE": 0.26}, "log10_of_the_hop's_rate_per_s": {"100 °C": {"r²SCAN": 7.5, "PBEsol": 9.0, "RPBE": 8.8, "spread": 1.5}, "400 °C": {"r²SCAN": 10.1, "PBEsol": 11.0, "RPBE": 10.9, "spread": 0.9}}, "in_r²SCAN": {"start's_distance_from_the_void_Å": 2.9, "at_the_start": {"neighbours": {"Mo": {"count": 10, "shortest_Å": 2.68, "mean_Å": 3.28}, "N": {"count": 7, "shortest_Å": 2.22, "mean_Å": 2.52}}, "charge_e": 1.87, "volume_Å³": 12.8, "moment_μB": 0.0}, "host_atoms_displaced_over_1_Å_at_the_start": {}, "rise_in_the_cell's_pressure_on_insertion_GPa": 1.97, "estimated_change_at_a_relaxed_volume_eV": {"solution_energy": -0.07, "barrier": 0.01}, "at_the_top": {"neighbours": {"Mo": {"count": 10, "shortest_Å": 2.72, "mean_Å": 3.24}, "N": {"count": 6, "shortest_Å": 2.22, "mean_Å": 2.37}}, "charge_e": 1.85, "volume_Å³": 12.2, "moment_μB": 0.0, "atoms_near": "N -1.13 1.84 -0.53; N 0.70 0.03 -2.24; N 1.00 -0.11 2.12; N -0.31 -2.38 0.04; N 2.42 -0.16 -0.12; N -1.85 -0.18 1.61; Mo 1.67 -1.95 -0.88; Mo -0.39 -1.86 2.10; Mo -2.04 1.76 1.12; Mo -0.21 1.77 -2.37; N -2.80 -1.01 -0.83; Mo 2.40 1.23 1.69; N 2.09 2.49 0.23; Mo -2.77 0.83 -1.56; Mo 2.58 0.74 -2.08; Mo -1.97 -2.75 -1.17"}, "moving_most_across_the_top": "N, 3.3 Å from the guest", "at_the_end": {"neighbours": {"Mo": {"count": 10, "shortest_Å": 2.7, "mean_Å": 3.23}, "N": {"count": 7, "shortest_Å": 2.23, "mean_Å": 2.46}}, "charge_e": 1.83, "volume_Å³": 12.2, "moment_μB": 0.0}, "jump_Å": 2.18, "neighbours_left_behind": 8, "other_atoms_that_moved_over_1_Å": [], "band": [[0.0, 0.0], [0.3, 0.15], [0.7, 0.22], [1.1, 0.23], [1.3, 0.26], [1.5, 0.18], [1.7, 0.14], [1.9, 0.13], [2.0, 0.25], [2.1, 0.49], [2.2, 0.37]], "other_bands'_tops_eV": ["0.51", "0.53", "0.70 (unfinished)"], "moved_with_spin": false, "rise_in_the_cell's_pressure_from_start_to_top_GPa": -0.23}, "notes_on_the_results": {"doubts": ["The motion across the top is chiefly that of other atoms, so the barrier of the hopping atom's own step may differ."]}}, {"cell": 2, "solution_energy_eV": {"r²SCAN": -1.42, "PBEsol": -1.6, "RPBE": -0.96}, "barrier_eV": {"r²SCAN": 1.15, "PBEsol": 1.16, "RPBE": 1.2}, "top_over_the_element_eV": {"r²SCAN": -0.27, "PBEsol": -0.44, "RPBE": 0.24}, "end_over_start_eV": {"r²SCAN": -1.15, "PBEsol": -1.29}, "log10_of_the_hop's_rate_per_s": {"100 °C": {"r²SCAN": -2.6, "PBEsol": -2.8, "RPBE": -3.3, "spread": 0.7}, "400 °C": {"r²SCAN": 4.5, "PBEsol": 4.5, "RPBE": 4.2, "spread": 0.3}}, "host_settled_by_eV": {"r²SCAN": 0.03}, "in_r²SCAN": {"start's_distance_from_the_void_Å": 0.3, "at_the_start": {"neighbours": {"Mo": {"count": 10, "shortest_Å": 2.8, "mean_Å": 3.18}, "N": {"count": 7, "shortest_Å": 2.26, "mean_Å": 2.43}}, "charge_e": 1.81, "volume_Å³": 11.6, "moment_μB": 0.0, "cell's_moment_μB": 0.5, "atoms_near": "N 1.55 -1.53 -0.59; N 1.05 -0.61 1.96; N 1.62 1.59 -0.39; N -1.36 1.77 -0.70; N -2.04 -0.21 1.20; N -0.90 -1.72 -1.52; Mo -1.60 1.78 1.44; Mo 0.82 -1.05 -2.54; Mo 0.47 1.99 -2.02; Mo -2.30 -1.76 -0.08; Mo -0.83 -0.81 2.73; Mo 2.79 -0.60 0.82; N -0.68 -2.54 1.44; Mo 0.09 -3.16 -0.40; N 0.17 2.50 2.20; N -0.27 0.56 -3.38; N -3.28 -0.44 -1.32; Mo 1.46 3.19 0.60"}, "host_atoms_displaced_over_1_Å_at_the_start": {"N": 1}, "rise_in_the_cell's_pressure_on_insertion_GPa": 2.55, "estimated_change_at_a_relaxed_volume_eV": {"solution_energy": -0.13, "barrier": 0.03}, "at_the_top": {"neighbours": {"Mo": {"count": 11, "shortest_Å": 2.73, "mean_Å": 3.32}, "N": {"count": 7, "shortest_Å": 2.16, "mean_Å": 2.39}}, "charge_e": 1.89, "volume_Å³": 11.5, "moment_μB": 0.0, "atoms_near": "N -0.88 1.95 0.25; N -0.15 -2.04 -0.84; N 1.65 1.27 0.91; N -1.27 -0.24 1.98; N 1.00 0.50 -2.09; N -2.59 -0.44 -0.39; N 2.19 -1.61 0.24; Mo -1.46 -2.14 0.87; Mo 1.78 -1.34 -1.76; Mo 1.52 2.21 -0.96; Mo -0.51 1.69 2.26; N -1.80 1.35 -2.14; Mo -2.77 1.69 -0.31; N 1.74 -0.70 2.80; N 0.15 -2.63 2.18; Mo 0.91 -3.33 0.36; Mo -0.10 -0.90 3.43; Mo -0.20 1.97 -2.99"}, "moving_most_across_the_top": "the guest", "at_the_end": {"neighbours": {"Mo": {"count": 9, "shortest_Å": 2.93, "mean_Å": 3.2}, "N": {"count": 7, "shortest_Å": 2.24, "mean_Å": 2.37}}, "charge_e": 1.94, "volume_Å³": 11.8, "moment_μB": 0.0}, "jump_Å": 2.16, "neighbours_left_behind": 8, "other_atoms_that_moved_over_1_Å": ["N 1.6", "N 1.5", "N 1.1"], "band": [[0.0, 0.0], [0.1, 0.18], [0.2, 0.4], [0.3, 0.48], [0.6, 0.81], [1.2, 1.15], [1.7, 0.84], [1.9, -0.09], [2.0, -0.85], [2.2, -1.09]], "other_bands'_tops_eV": ["1.56 (unfinished)", "1.89 (unfinished)", "2.88 (unfinished)", "4.08 (unfinished)"], "proposed_paths_that_gave_no_band": 1, "moved_with_spin": false, "rise_in_the_cell's_pressure_from_start_to_top_GPa": -0.36}}, {"cell": 2, "doubts": ["Some of these results are doubtful; see the notes after them."], "solution_energy_eV": {"r²SCAN": -4.66, "PBEsol": -4.84, "RPBE": -3.82}, "barrier_eV": {"r²SCAN": 4.47, "PBEsol": 4.82, "RPBE": 4.12}, "top_over_the_element_eV": {"r²SCAN": -0.19, "PBEsol": -0.02, "RPBE": 0.31}, "end_over_start_eV": {"r²SCAN": 4.19, "PBEsol": 4.66, "RPBE": 3.86}, "log10_of_the_hop's_rate_per_s": {"100 °C": {"r²SCAN": -47.5, "PBEsol": -52.1, "RPBE": -42.8, "spread": 9.3}, "400 °C": {"r²SCAN": -20.3, "PBEsol": -22.9, "RPBE": -17.7, "spread": 5.2}}, "host_settled_by_eV": {"r²SCAN": 0.51}, "in_r²SCAN": {"start's_distance_from_the_void_Å": 2.1, "at_the_start": {"neighbours": {"Mo": {"count": 12, "shortest_Å": 3.04, "mean_Å": 3.42}, "N": {"count": 6, "shortest_Å": 2.3, "mean_Å": 2.43}}, "charge_e": 1.96, "volume_Å³": 13.0, "moment_μB": 0.0, "atoms_near": "N 0.22 2.16 -0.74; N 0.44 -0.95 2.05; N -0.99 -1.43 -1.51; N 1.91 -0.40 -1.25; N 1.06 1.43 1.83; N -2.46 1.12 -0.77; Mo -0.23 2.82 1.11; Mo 0.49 -1.09 -2.85; Mo -0.58 0.58 3.05; N -2.82 -1.16 1.17; Mo 2.22 -0.14 2.42; Mo -2.99 0.79 1.20; Mo -0.17 -3.27 -0.72; Mo -2.42 -0.17 -2.43; N 1.83 -2.98 0.17; Mo -1.55 2.75 -1.62; Mo 3.54 0.40 -0.23"}, "host_atoms_displaced_over_1_Å_at_the_start": {"Mo": 3, "N": 3}, "rise_in_the_cell's_pressure_on_insertion_GPa": 0.44, "estimated_change_at_a_relaxed_volume_eV": {"solution_energy": 0.01, "barrier": -0.19}, "at_the_top": {"neighbours": {"Mo": {"count": 10, "shortest_Å": 2.83, "mean_Å": 3.36}, "N": {"count": 5, "shortest_Å": 2.08, "mean_Å": 2.39}}, "charge_e": 1.87, "volume_Å³": 13.7, "moment_μB": 0.0}, "moving_most_across_the_top": "the guest", "at_the_end": {"neighbours": {"Mo": {"count": 9, "shortest_Å": 2.68, "mean_Å": 3.19}, "N": {"count": 6, "shortest_Å": 2.13, "mean_Å": 2.34}}, "charge_e": 1.84, "volume_Å³": 12.3, "moment_μB": 0.0}, "jump_Å": 2.63, "neighbours_left_behind": 12, "other_atoms_that_moved_over_1_Å": ["Mo 1.0"], "band": [[0.0, 0.0], [0.0, 0.1], [0.2, 0.43], [0.7, 1.34], [1.3, 2.82], [2.1, 4.46], [2.5, 4.29], [2.6, 4.2]], "other_bands'_tops_eV": ["4.51", "4.37 (to no well)", "6.33 (unfinished)"], "proposed_paths_that_gave_no_band": 2, "moved_with_spin": false, "rise_in_the_cell's_pressure_from_start_to_top_GPa": 3.67}, "notes_on_the_results": {"doubts": ["The host settled by 0.5 eV around this guest, so its cell is no longer quite the one that other guests met."]}}, {"cell": 3, "solution_energy_eV": {"r²SCAN": -2.74, "PBEsol": -2.94, "RPBE": -2.24}, "barrier_eV": {"r²SCAN": 1.03, "PBEsol": 1.09, "RPBE": 0.94}, "top_over_the_element_eV": {"r²SCAN": -1.71, "PBEsol": -1.85, "RPBE": -1.3}, "end_over_start_eV": {"r²SCAN": 0.62, "PBEsol": 0.61, "RPBE": 0.52}, "log10_of_the_hop's_rate_per_s": {"100 °C": {"r²SCAN": -1.0, "PBEsol": -1.9, "RPBE": 0.1, "spread": 2.0}, "400 °C": {"r²SCAN": 5.4, "PBEsol": 5.0, "RPBE": 6.1, "spread": 1.1}}, "in_r²SCAN": {"start's_distance_from_the_void_Å": 0.4, "at_the_start": {"neighbours": {"Mo": {"count": 11, "shortest_Å": 2.95, "mean_Å": 3.29}, "N": {"count": 8, "shortest_Å": 2.24, "mean_Å": 2.45}}, "charge_e": 1.99, "volume_Å³": 11.6, "moment_μB": 0.0}, "host_atoms_displaced_over_1_Å_at_the_start": {"Mo": 1, "N": 1}, "rise_in_the_cell's_pressure_on_insertion_GPa": 2.05, "estimated_change_at_a_relaxed_volume_eV": {"solution_energy": -0.08, "barrier": -0.03}, "at_the_top": {"neighbours": {"Mo": {"count": 11, "shortest_Å": 3.04, "mean_Å": 3.33}, "N": {"count": 7, "shortest_Å": 2.25, "mean_Å": 2.45}}, "charge_e": 1.98, "volume_Å³": 12.5, "moment_μB": 0.0, "cell's_moment_μB": 1.1, "atoms_near": "N -0.83 -0.78 -1.94; N 1.04 1.89 0.90; N -1.84 0.80 1.35; N 1.90 -0.51 -1.44; N -1.25 -1.89 0.93; N 1.54 -1.15 1.73; N 0.64 1.89 -1.79; Mo 2.42 1.68 -0.76; Mo 1.08 -2.41 -1.58; Mo -1.40 -0.76 2.64; Mo -2.96 -0.87 0.34; Mo 2.09 0.73 2.33; Mo 0.55 0.24 -3.17; Mo 2.86 -1.74 0.12; Mo 0.15 3.46 -0.44; N 3.42 0.24 0.72; Mo 0.31 -2.84 2.06"}, "moving_most_across_the_top": "Mo, 3.1 Å from the guest", "at_the_end": {"neighbours": {"Mo": {"count": 10, "shortest_Å": 3.08, "mean_Å": 3.33}, "N": {"count": 7, "shortest_Å": 2.23, "mean_Å": 2.48}}, "charge_e": 1.99, "volume_Å³": 12.9, "moment_μB": 0.0}, "jump_Å": 2.56, "neighbours_left_behind": 11, "other_atoms_that_moved_over_1_Å": ["Mo 2.3", "N 1.3", "Mo 1.1", "Mo 1.1"], "band": [[0.0, 0.0], [0.5, 0.55], [1.1], [1.3, 0.42], [1.2, 0.46], [1.2, 0.41], [1.3, 0.88], [1.4, 0.87], [1.6, 0.51], [1.9, 0.72], [2.6, 0.74]], "band's_warnings": ["neb_end_point"], "other_bands'_tops_eV": ["1.21 (to no well)", "2.48 (unfinished)", "3.72 (unfinished)"], "moved_with_spin": false, "rise_in_the_cell's_pressure_from_start_to_top_GPa": 0.32}}, {"cell": 3, "took_the_site_of_a_host_atom": "Mo", "solution_energy_eV": {"r²SCAN": -2.84, "PBEsol": -2.95, "RPBE": -1.92}, "barrier_eV": {"r²SCAN": 2.49, "PBEsol": 2.36, "RPBE": 1.91}, "top_over_the_element_eV": {"r²SCAN": -0.34, "PBEsol": -0.59, "RPBE": 0.0}, "end_over_start_eV": {"r²SCAN": 2.13, "PBEsol": 1.86, "RPBE": 1.45}, "log10_of_the_hop's_rate_per_s": {"100 °C": {"r²SCAN": -20.8, "PBEsol": -19.0, "RPBE": -13.0, "spread": 7.8}, "400 °C": {"r²SCAN": -5.5, "PBEsol": -4.5, "RPBE": -1.2, "spread": 4.3}}, "host_settled_in_another_run_by_eV": {"r²SCAN": 0.12}, "in_r²SCAN": {"start's_distance_from_the_void_Å": 1.5, "at_the_start": {"neighbours": {"Mo": {"count": 10, "shortest_Å": 3.07, "mean_Å": 3.39}, "N": {"count": 7, "shortest_Å": 2.2, "mean_Å": 2.45}}, "charge_e": 2.07, "volume_Å³": 12.7, "moment_μB": 0.0, "atoms_near": "N 0.98 -1.43 -1.36; N -2.22 0.31 0.41; N -0.04 2.13 1.13; N 1.48 -1.07 1.58; N 2.31 0.83 -0.57; N -0.59 1.60 -1.98; N -0.60 -2.56 0.61; Mo 1.60 -2.62 0.11; Mo 2.02 2.33 0.72; Mo -2.55 1.63 -1.07; Mo -1.91 -1.70 1.98; N -1.29 0.21 2.96; Mo -2.00 1.85 1.89; Mo 3.31 -0.40 0.77; Mo -0.43 3.36 -0.65; Mo 0.52 -1.08 3.37"}, "host_atoms_displaced_over_1_Å_at_the_start": {"Mo": 4, "N": 3}, "rise_in_the_cell's_pressure_on_insertion_GPa": -0.3, "estimated_change_at_a_relaxed_volume_eV": {"solution_energy": 0.01, "barrier": -0.18}, "at_the_top": {"neighbours": {"Mo": {"count": 10, "shortest_Å": 3.0, "mean_Å": 3.36}, "N": {"count": 6, "shortest_Å": 2.22, "mean_Å": 2.44}}, "charge_e": 2.0, "volume_Å³": 13.8, "moment_μB": 0.0}, "moving_most_across_the_top": "the guest", "at_the_end": {"neighbours": {"Mo": {"count": 12, "shortest_Å": 2.96, "mean_Å": 3.47}, "N": {"count": 6, "shortest_Å": 2.2, "mean_Å": 2.44}}, "charge_e": 1.99, "volume_Å³": 13.3, "moment_μB": 0.0}, "jump_Å": 2.57, "neighbours_left_behind": 8, "other_atoms_that_moved_over_1_Å": ["Mo 1.2", "Mo 1.2", "N 1.1", "N 1.0", "N 1.0"], "band": [[0.0, 0.0], [0.1, 0.6], [0.1, 1.55], [0.2, 1.55], [0.3, 1.64], [0.5, 1.8], [1.3, 2.29], [1.9, 2.47], [2.3, 2.3], [2.6, 2.34], [2.6, 2.03]], "other_bands'_tops_eV": ["3.38 (unfinished)", "3.45 (unfinished)"], "moved_with_spin": false, "rise_in_the_cell's_pressure_from_start_to_top_GPa": 2.83}}], "run_times": ["a search for paths on the learned potential PET-MAD-S 1.6 (113 atoms): 6,468 s on 16 vCPUs (Intel Xeon).", "r²SCAN relaxations and elastic bands in our DFT code, for a guest in a void, 18 runs (113 atoms): 17 to 219 s each on one H100.", "searches for saddles and their ends with a learned potential, and not DFT, 7 runs (113 atoms): 14 to 68 s each on one shared H100.", "a search for paths on the learned potential PET-MAD-S 1.6, 5 runs (113 atoms): 809 to 2,555 s each on 4 vCPUs (AMD EPYC).", "searches for lower electronic states, and single points in r²SCAN, PBEsol and RPBE, in our DFT code, 10 runs (112 to 113 atoms): 31 to 110 s each on one H100.", "r²SCAN relaxation of an element's crystal in our DFT code (2 atoms): 22 s on 8 vCPUs (AMD EPYC).", "PBEsol relaxation of an element's crystal in our DFT code (2 atoms): 14 s on 8 vCPUs (AMD EPYC).", "RPBE relaxation of an element's crystal in our DFT code (2 atoms): 13 s on 8 vCPUs (AMD EPYC).", "searches for lower electronic states, and single points in r²SCAN, PBEsol and RPBE, in our DFT code, 2 runs (112 atoms): 28 to 36 s each on one H200."]}